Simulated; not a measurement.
{"material": "amorphous Ti₀.₆Sc₀.₄O₁.₈ on 4H-SiC", "family": "amorphous insulators on GaN and silicon carbide", "design": {"channel": "4H-SiC", "host": "Ti", "guest": "Sc", "share": 0.4, "nitrogen": 0}, "what": "one cell of amorphous Ti₀.₆Sc₀.₄O₁.₈", "formula": "Sc16Ti24O72", "method": "Quenched from the melt with the learned potential PET-MAD, which also gave the vibrations, and relaxed with its cell in r²SCAN (our DFT code). The gap with vibrations is from one snapshot, so its difference from the gap at rest is noisy. A gap is at Γ. It passes over one filled level for every 20 anions, and up to as many empty ones that are spread over fewer than ten atoms. The optical permittivity is from r²SCAN in VASP.", "check_against_measurements": {"summary": "Barriers for holes were compared with 18 photoemission values from three groups, mostly of simple oxides on GaN. A change of insulator within one group's values was 0.63 eV off, against 1.03 eV for predicting no change, but among the metal oxides alone it was hardly better than predicting no change. Barriers for electrons failed the same check (1.6 eV off, no better than no change), and oxynitrides, the interface's own dipole and the other properties are unchecked.", "properties": {"barrier for holes": {"bar": "missed, with an error in a change of 0.63 eV, where 0.5 was allowed and predicting no change gives 1.03", "least_change_taken_as_resolved": "0.65 eV"}}, "failed": {"barrier for electrons": "an error in a change of 1.63 eV, against a bar of 0.50 and 1.60 for predicting no change"}}, "known_limit": "Against 12 measured cases on GaN and SiC, ten of this method's conduction edges were within about 0.8 eV, as often high as low. MgO's was about 3 eV too low, and that of an oxide of Al and Ti 1.5 eV too high. So a change in the barrier for electrons between insulators was no better than predicting none.", "caveats": ["By our own rule, a cell is partly crystallised if its cations' strongest Bragg peak is over half a perfect crystal's. Glassy ones have 0.15 to 0.4 of it, and some lie between.", "The hybrid's gaps of these glasses can miss those of real films by about 2 eV either way. Silica's is 9.9 eV against a measured 8.9 (Afanas'ev and Stesmans, 2000), and MgO's barriers on GaN are 2.3 eV for holes and 0.1 for electrons, against a measured 1.2 and 2.8 (Supardan and colleagues, 2019)."], "quench_ps": 14.4, "partly_crystallised": false, "density_g_cm3": 3.671, "optical_permittivity_zz": 4.644, "gap_ev": {"r2scan": 3.408, "hse06": 4.574, "dielectric_dependent_pbe0": 5.003, "dielectric_dependent_pbe0_with_vibrations": 4.679}, "cations": {"Sc": {"anions_around": 6.375, "median_bond_angstrom": 2.135}, "Ti": {"anions_around": 5.458, "median_bond_angstrom": 1.926}}, "largest_force_left_ev_angstrom": 0.051, "structure_from_learned_potential": {"lattice_angstrom": [[11.141, 0.0, 0.0], [0.0, 11.141, 0.0], [0.0, 0.0, 11.141]], "sites_fractional": [["O", 0.4344, 0.5055, 0.9914], ["O", 0.043, 0.4685, 0.4927], ["O", 0.1904, 0.1312, 0.1729], ["Ti", 0.8832, 0.6894, 0.7236], ["Sc", 0.5987, 0.1102, 0.8867], ["O", 0.5073, 0.3921, 0.1862], ["O", 0.6304, 0.1546, 0.7027], ["Ti", 0.923, 0.3973, 0.3556], ["Sc", 0.3985, 0.3179, 0.0522], ["O", 0.3209, 0.9665, 0.3223], ["Sc", 0.4938, 0.3543, 0.3668], ["O", 0.6383, 0.8347, 0.4545], ["O", 0.43, 0.1636, 0.1451], ["Sc", 0.2091, 0.3693, 0.4599], ["Sc", 0.6764, 0.3076, 0.1396], ["Sc", 0.598, 0.4576, 0.8969], ["Ti", 0.3685, 0.9067, 0.8517], ["O", 0.9543, 0.1211, 0.1693], ["Ti", 0.5062, 0.5021, 0.581], ["O", 0.7823, 0.0453, 0.4233], ["O", 0.6426, 0.5999, 0.5749], ["O", 0.3719, 0.4586, 0.4989], ["Ti", 0.4996, 0.9073, 0.4077], ["Ti", 0.3223, 0.6473, 0.325], ["O", 0.4293, 0.6625, 0.6414], ["O", 0.686, 0.4886, 0.0549], ["O", 0.8062, 0.2831, 0.0064], ["Sc", 0.2838, 0.5731, 0.6993], ["O", 0.037, 0.1807, 0.9631], ["O", 0.235, 0.6031, 0.8699], ["O", 0.206, 0.4086, 0.6621], ["O", 0.923, 0.2303, 0.3841], ["O", 0.9883, 0.8353, 0.3602], ["O", 0.6973, 0.3869, 0.7646], ["O", 0.0881, 0.0614, 0.3877], ["Ti", 0.0804, 0.576, 0.9386], ["Ti", 0.6491, 0.8922, 0.1339], ["O", 0.9952, 0.5436, 0.2786], ["O", 0.4138, 0.7644, 0.9455], ["O", 0.2139, 0.656, 0.5546], ["O", 0.5525, 0.2761, 0.9583], ["Sc", 0.0383, 0.6588, 0.4476], ["O", 0.3967, 0.6568, 0.1806], ["O", 0.6406, 0.2518, 0.3212], ["O", 0.1858, 0.7307, 0.3262], ["O", 0.4343, 0.4409, 0.7355], ["Ti", 0.3147, 0.7919, 0.5683], ["Ti", 0.3213, 0.3153, 0.7334], ["O", 0.2696, 0.2791, 0.8872], ["O", 0.3302, 0.2532, 0.3631], ["Ti", 0.6697, 0.0924, 0.3227], ["O", 0.5602, 0.9578, 0.2548], ["O", 0.2469, 0.4989, 0.313], ["O", 0.0131, 0.4586, 0.0533], ["O", 0.4492, 0.9088, 0.5777], ["Sc", 0.5942, 0.7691, 0.6299], ["Sc", 0.8335, 0.8697, 0.4831], ["O", 0.1075, 0.905, 0.1775], ["Sc", 0.5711, 0.5721, 0.1819], ["O", 0.0042, 0.7464, 0.6224], ["O", 0.2179, 0.3681, 0.0892], ["Ti", 0.1297, 0.4808, 0.19], ["O", 0.5798, 0.3526, 0.5449], ["O", 0.6136, 0.7395, 0.0861], ["O", 0.8876, 0.5381, 0.6874], ["O", 0.9552, 0.9932, 0.5823], ["O", 0.4056, 0.7581, 0.42], ["O", 0.0202, 0.9399, 0.8243], ["O", 0.2602, 0.9616, 0.9533], ["O", 0.7976, 0.4399, 0.4554], ["Ti", 0.1559, 0.9093, 0.3395], ["Ti", 0.7248, 0.5818, 0.4239], ["Ti", 0.8728, 0.9256, 0.8859], ["Ti", 0.9616, 0.1495, 0.5265], ["O", 0.0904, 0.2377, 0.5627], ["O", 0.789, 0.8823, 0.2189], ["Sc", 0.0855, 0.8983, 0.6649], ["Ti", 0.8504, 0.1404, 0.0362], ["O", 0.1935, 0.8893, 0.5124], ["Sc", 0.1125, 0.0189, 0.0328], ["O", 0.7834, 0.788, 0.8786], ["Sc", 0.0022, 0.3966, 0.6571], ["O", 0.354, 0.2053, 0.6267], ["O", 0.7324, 0.6071, 0.2575], ["O", 0.9292, 0.9449, 0.0371], ["Sc", 0.8495, 0.5426, 0.1343], ["Ti", 0.0545, 0.1737, 0.2741], ["O", 0.5476, 0.8534, 0.7834], ["Ti", 0.704, 0.2925, 0.6447], ["O", 0.6103, 0.9514, 0.9878], ["O", 0.7174, 0.1162, 0.1455], ["O", 0.4412, 0.054, 0.8105], ["O", 0.9892, 0.6755, 0.8615], ["O", 0.0933, 0.3373, 0.2936], ["O", 0.1814, 0.6121, 0.0846], ["O", 0.5341, 0.0728, 0.4423], ["Ti", 0.3312, 0.1237, 0.2596], ["O", 0.8511, 0.6811, 0.453], ["O", 0.9362, 0.7026, 0.1085], ["O", 0.7747, 0.8032, 0.6493], ["Ti", 0.3394, 0.6343, 0.0113], ["Ti", 0.1159, 0.3197, 0.9599], ["Sc", 0.482, 0.0841, 0.6252], ["O", 0.7898, 0.0694, 0.888], ["O", 0.5483, 0.5343, 0.3734], ["O", 0.2691, 0.8454, 0.7292], ["Ti", 0.6105, 0.7675, 0.9077], ["O", 0.0651, 0.4261, 0.8419], ["O", 0.6127, 0.6263, 0.836], ["O", 0.87, 0.2569, 0.6264], ["O", 0.8322, 0.3816, 0.2222], ["Ti", 0.9443, 0.8382, 0.1849]]}, "structure_after_r2scan": {"lattice_angstrom": [[10.836, 0.159, -0.25], [0.159, 11.106, -0.073], [-0.25, -0.073, 11.358]], "sites_fractional": [["O", 0.429, 0.5152, 0.9958], ["O", 0.0559, 0.4647, 0.4874], ["O", 0.2041, 0.1267, 0.1997], ["Ti", 0.9128, 0.7061, 0.7097], ["Sc", 0.5922, 0.1087, 0.8822], ["O", 0.5107, 0.3903, 0.1804], ["O", 0.6345, 0.1505, 0.6966], ["Ti", 0.9242, 0.4036, 0.3565], ["Sc", 0.3969, 0.3078, 0.0583], ["O", 0.3315, 0.9546, 0.3292], ["Sc", 0.5008, 0.3671, 0.3625], ["O", 0.6493, 0.8162, 0.4544], ["O", 0.4385, 0.1599, 0.158], ["Sc", 0.2288, 0.3631, 0.4764], ["Sc", 0.6822, 0.3045, 0.1389], ["Sc", 0.5912, 0.4511, 0.8971], ["Ti", 0.3739, 0.9287, 0.8578], ["O", 0.963, 0.1111, 0.1683], ["Ti", 0.5276, 0.4863, 0.6162], ["O", 0.7851, 0.0344, 0.41], ["O", 0.6321, 0.5957, 0.5626], ["O", 0.3924, 0.4617, 0.518], ["Ti", 0.5021, 0.9014, 0.4031], ["Ti", 0.3539, 0.6345, 0.3265], ["O", 0.4333, 0.667, 0.6609], ["O", 0.6849, 0.4866, 0.05], ["O", 0.7991, 0.2716, 0.9964], ["Sc", 0.289, 0.5791, 0.7179], ["O", 0.0359, 0.1736, 0.9681], ["O", 0.2078, 0.614, 0.8724], ["O", 0.2092, 0.4165, 0.6734], ["O", 0.9231, 0.236, 0.3848], ["O", 0.9879, 0.8411, 0.351], ["O", 0.6692, 0.4024, 0.7395], ["O", 0.087, 0.0629, 0.3974], ["Ti", 0.058, 0.572, 0.9443], ["Ti", 0.6374, 0.8954, 0.1104], ["O", 0.9984, 0.5428, 0.2777], ["O", 0.3959, 0.7646, 0.9337], ["O", 0.2105, 0.6614, 0.5794], ["O", 0.5441, 0.2746, 0.9536], ["Sc", 0.0512, 0.6521, 0.4479], ["O", 0.3837, 0.6699, 0.1765], ["O", 0.6434, 0.2488, 0.3152], ["O", 0.1948, 0.7232, 0.3492], ["O", 0.4321, 0.4387, 0.7589], ["Ti", 0.322, 0.7889, 0.576], ["Ti", 0.3219, 0.3121, 0.7438], ["O", 0.2629, 0.2783, 0.8903], ["O", 0.348, 0.2587, 0.3702], ["Ti", 0.6707, 0.0874, 0.3075], ["O", 0.5686, 0.9451, 0.2522], ["O", 0.2632, 0.4946, 0.314], ["O", 0.0073, 0.4505, 0.0553], ["O", 0.4638, 0.912, 0.5735], ["Sc", 0.5946, 0.7677, 0.632], ["Sc", 0.8475, 0.8702, 0.4841], ["O", 0.1228, 0.8956, 0.1836], ["Sc", 0.5592, 0.5737, 0.1629], ["O", 0.003, 0.7721, 0.5883], ["O", 0.216, 0.354, 0.0944], ["Ti", 0.1352, 0.4713, 0.1969], ["O", 0.5946, 0.3452, 0.5317], ["O", 0.5854, 0.7447, 0.0851], ["O", 0.9188, 0.5546, 0.6618], ["O", 0.9552, 0.0081, 0.5905], ["O", 0.4132, 0.7538, 0.4349], ["O", 0.987, 0.8615, 0.7941], ["O", 0.2566, 0.9841, 0.9486], ["O", 0.7908, 0.4623, 0.4327], ["Ti", 0.1617, 0.8918, 0.3472], ["Ti", 0.7165, 0.6111, 0.4122], ["Ti", 0.8639, 0.8993, 0.8948], ["Ti", 0.9759, 0.1528, 0.5208], ["O", 0.1045, 0.2396, 0.5681], ["O", 0.7916, 0.8885, 0.1857], ["Sc", 0.0937, 0.9089, 0.6653], ["Ti", 0.8553, 0.1308, 0.0308], ["O", 0.1992, 0.8943, 0.5176], ["Sc", 0.1281, 0.0263, 0.0609], ["O", 0.7403, 0.8166, 0.949], ["Sc", 0.0116, 0.4008, 0.6542], ["O", 0.3532, 0.2257, 0.6147], ["O", 0.7223, 0.6136, 0.2492], ["O", 0.9578, 0.9396, 0.0233], ["Sc", 0.8476, 0.5448, 0.1352], ["Ti", 0.0575, 0.1719, 0.2823], ["O", 0.546, 0.8555, 0.785], ["Ti", 0.7074, 0.284, 0.6416], ["O", 0.5432, 0.9698, 0.9858], ["O", 0.7172, 0.1135, 0.1375], ["O", 0.4322, 0.0727, 0.79], ["O", 0.9391, 0.6584, 0.8745], ["O", 0.1006, 0.3345, 0.2973], ["O", 0.1748, 0.6001, 0.0859], ["O", 0.5238, 0.0724, 0.4254], ["Ti", 0.3578, 0.1183, 0.2805], ["O", 0.8562, 0.6872, 0.4425], ["O", 0.9433, 0.6982, 0.1072], ["O", 0.7754, 0.7972, 0.6715], ["Ti", 0.3226, 0.6408, 0.0116], ["Ti", 0.1073, 0.3169, 0.9632], ["Sc", 0.4786, 0.0909, 0.6116], ["O", 0.7831, 0.0499, 0.8929], ["O", 0.5179, 0.5566, 0.3422], ["O", 0.278, 0.8664, 0.7298], ["Ti", 0.5805, 0.756, 0.907], ["O", 0.0516, 0.4229, 0.8451], ["O", 0.6113, 0.6194, 0.8338], ["O", 0.8759, 0.2677, 0.6209], ["O", 0.836, 0.3816, 0.216], ["Ti", 0.9513, 0.8386, 0.1776]]}, "run_times": ["r²SCAN and HSE06 on the channel's crystal in our DFT code (8 atoms): 8 s on 16 vCPUs (Intel Xeon).", "melt, quench and vibrations of the glass with PET-MAD, 6 runs (112 atoms): 1,436 to 2,249 s each on 4 vCPUs (AMD EPYC, Intel Xeon).", "r²SCAN relaxation of the glass in our DFT code, 6 runs (112 atoms): 162 to 376 s each on 16 vCPUs (AMD EPYC, Intel Xeon).", "levels of the glass in our DFT code, once with HSE06 and twice with dielectric-dependent PBE0, 6 runs (112 atoms): 349 to 673 s each on 16 vCPUs (AMD EPYC, Intel Xeon).", "melt and quench of the insulator on the channel with PET-MAD, 10 runs (278 atoms): 983 to 1,704 s each on 16 vCPUs (AMD EPYC, Intel Xeon).", "r²SCAN relaxation of the stack in our DFT code, 10 runs (374 atoms): 190 to 573 s each on 16 vCPUs (AMD EPYC, Intel Xeon)."]}